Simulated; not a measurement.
{"formula": "Hf3TiO8", "space_group": "P-1", "property": "point defect", "of": {"defect": "Nb on Hf's site", "site": ["Hf", "2i", 0.2201, 0.794, 0.7704]}, "method": {"name": "HSE06 supercell at one k-point, with the atoms relaxed from where r²SCAN left them after a search in PBEsol, and corrected for its size, with r²SCAN's changes of energy in a larger supercell of 192 atoms", "program": "VASP 6.6.1, with our DFT code for the band gap and the permittivities, and pydefect 0.10.1 for the correction", "known_error": "Twenty donors' levels were 0.13 eV from measured ones on average, but the eight deeper than 0.1 eV were 0.3 off and the worst 1.2; those tests had no larger supercell and no relaxation in the hybrid."}, "notes": ["Only the nearest neighbours are listed, so longer bonds may be left out. An element's sites are numbered in the order in which the structure lists them.", "In such a compound of Ti, HSE06's gap may be too wide as well as too narrow, and the levels' depths err with it.", "The remaining notes are on the crystal's structure and ground state.", "In a wide-gap oxide of Ti, V, Nb, Ta, Mo or W, the gap in r²SCAN is typically 0 to 15% below the measured edge of absorption, by our tests."], "structure": {"cell": {"a": 5.044, "b": 5.26, "c": 10.203, "alpha": 90.66, "beta": 90.83, "gamma": 99.17}, "sites": [["Hf", "2i", 0.2154, 0.2859, 0.4804], ["Hf", "2i", 0.2183, 0.2916, 0.9786], ["Hf", "2i", 0.2201, 0.794, 0.7704], ["Ti", "2i", 0.2484, 0.7938, 0.2731], ["O", "2i", 0.0391, 0.0346, 0.6243], ["O", "2i", 0.0505, 0.0217, 0.1219], ["O", "2i", 0.0613, 0.533, 0.6248], ["O", "2i", 0.0633, 0.5293, 0.1342], ["O", "2i", 0.4273, 0.6471, 0.407], ["O", "2i", 0.426, 0.6567, 0.9168], ["O", "2i", 0.4337, 0.137, 0.3383], ["O", "2i", 0.4449, 0.16, 0.8323]], "relaxed_in": "r²SCAN", "starting_structure": "an ordered model of a disordered alloy, made by putting other elements into a structure from the Materials Project or the Crystallography Open Database and relaxing it with the learned potential PET-OMat"}, "values": {"host_band_gap_eV": 4.67, "stable_charges": [1, 0], "further_charges_may_be_stable": true, "transition_levels": [{"charges": "+1/0", "above_valence_band_eV": 3.75, "below_conduction_band_eV": 0.91}], "capture_of_a_carrier": {"charge_before": 0, "captures": "hole", "zero_phonon_line_eV": 3.75, "relaxation_energy_eV": 0.81, "mean_phonon_energy_meV": 82, "huang_rhys_factor": 9.9, "classical_barrier_to_nonradiative_capture_eV": 2.68, "emission_peak_if_radiative_eV": 2.94, "emission_width_at_300_K_eV": 0.63}}, "ground_state": {"method": "r²SCAN", "program": "our DFT code", "energy_above_hull_meV_per_atom": 27, "magnetic_order": "none"}, "notes_on_the_results": {"notes": ["Charges from +1 to −1 were calculated, in a supercell of 96 atoms whose images lie 10.5 Å apart. There, at one mean-value k-point, away from Γ, VASP relaxed 61 defect structures with PBEsol, and then, with r²SCAN, the best at each charge that the defect held. A relaxation stops, often at its first step in the second functional, once it is predicted to gain under 4 meV more in the first or 8 meV in the second, and that gain is counted. One that runs out of steps may have up to 50 meV left. The size correction (after Kumagai and Oba) uses a static permittivity of 18 to 30 by axis. Each of three sites of Hf had its own search through the charges. The numbers here are for the site Hf3, on which the defect costs least in r²SCAN, to within 0.05 eV, at a charge of 0.", "VASP then relaxed the perfect cell and three of the defect's structures in HSE06, on the same lattice. The perfect cell's atoms moved by up to 0.02 Å, which gained 0.06 eV, and the defect's structures were given the same moves beforehand. The valence-band top is the perfect cell's highest level, moved by r²SCAN's step from its k-point to the true top. The gap of 4.67 eV is HSE06's by our DFT code on r²SCAN's structure, plus the 0.08 eV by which relaxing widened it at the cell's k-point. These values leave out spin–orbit coupling, which hardly changes the ground state's gap.", "With r²SCAN, VASP also relaxed the states that are stable or nearly so in a larger supercell, of 192 atoms whose images lie 13.4 Å apart, and corrected them likewise. That changed their energies by 0.00 eV at +1 and 0.00 eV at 0. HSE06 wasn't run in that cell, and its energies at those charges are given the same changes.", "As the Fermi level rises through the gap, the defect's charge goes from +1 to 0. (+1/0) lies 3.75 eV above the valence-band top and 0.91 eV below the conduction-band bottom. No negative state was found to be stable in the gap.", "Counting from the valence-band top, the study from r²SCAN's energies, in HSE06's gap of 4.59 eV on r²SCAN's structure, has (+1/0) at 3.71 eV.", "At a charge of +1, it has 7 O at 1.91 to 2.27 Å, where Hf had 7 O at 2.01 to 2.28 Å. At a charge of 0, with one unpaired electron and 88% of the atoms' spin on one Nb, it has 7 O at 1.99 to 2.28 Å, where Hf had 7 O at 2.01 to 2.28 Å.", "At a charge of −1 the run of a structure that isn't among the stable ones in r²SCAN didn't finish soundly, and is left out.", "The defect's own relaxation in HSE06 gained 0.01 eV at +1 and 0.12 eV at 0.", "At a charge of 0 the defect can capture a hole from the valence-band top, which frees 3.75 eV. The atoms then move, by 1.3 amu^½ Å in mass-weighted distance, and give 0.81 eV to phonons, so the emission peaks at 2.94 eV. Of that relaxation, 0.31 eV is the correction for the cell's size, mostly for the ions' polarisation beyond it. The motion and its forces are only those within the cell. By the forces that set off that motion, the phonons' mean energy is 82 meV, and so the Huang–Rhys factor is 9.9. That makes the band 0.61 eV wide at half its height in the cold, and 0.63 eV at 300 K. The two states' parabolas cross 2.7 eV up, which is the classical barrier to capture without light. Any error in HSE06's gap passes into these energies. Stiff modes rule the phonons' mean energy, so the Huang–Rhys factor is a lower bound. This isn't the light of a transition within Nb's own d or f shells, which wasn't calculated. In our one test, HSE06 put the emission of C in GaN 0.6 eV too low.", "Where Nb has a partly filled d or f shell, its levels are less sure, since its starting structures and spins come from semilocal functionals, and a hybrid too can misplace such a shell. At a charge of −1 the extra electrons spread widely from each of the search's usual starting structures that settled in PBEsol, whose conduction band lies too low. A DX centre isn't ruled out.", "The levels on the other sites are only for information, and are from r²SCAN's energies in the first supercell, counted from HSE06's valence-band top. On Hf2 it costs 0.10 eV more in mid-gap, and has (+1/0) at 3.58 eV; (0/−1) at 4.16 eV. On Hf1 it costs 0.17 eV more in mid-gap, and has (+1/0) at 3.51 eV; (0/−1) at 3.81 eV."]}, "run_times": {"this_property": ["Our DFT code, r²SCAN single point (24 atoms, 40 k-points): 21 s on 4 vCPUs (Intel Xeon 6975P-C).", "Our DFT code, HSE06 single point with band energies (24 atoms, 18 k-points, bands at 7 k-points): 2.8 min on 16 vCPUs (AMD EPYC).", "Our DFT code, r²SCAN single point with band energies (24 atoms, 72 k-points, bands at 4 k-points): 32 s on 4 vCPUs (Intel Xeon 6975P-C).", "Our DFT code, r²SCAN DFPT Γ-point phonons, permittivity and Born charges with their ground state (24 atoms, 40 k-points, further k-points of its own for the field's response): 3.3 min on 16 vCPUs (Intel Xeon).", "pydefect, finite-size charge corrections, 66 runs: 2 to 4 s each on 4 vCPUs, summing to 2.5 min.", "Its runs, timed or not, include those on the perfect crystal, and the semilocal search for the defect's structures."]}}